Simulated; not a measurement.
{"formula": "Ta3V3Pt2", "space_group": "Pmm2", "property": "plasma frequency and Fermi velocity", "method": {"name": "r²SCAN", "program": "The DFT code and BoltzTraP2 26.3.1", "known_error": "In our tests on 28 metals, its plasma frequencies missed the measured ones by 13% in the median and were mostly too high, most of all in the magnets Fe and FeSn, at 1.7 and 2.6 times the measured."}, "notes": ["BoltzTraP2 interpolated the bands from 1190 irreducible k-points. The sums over the Fermi surface are at 300 K, without spin–orbit coupling, averaged over magnetic domains. The plasma frequency is Drude's, unscreened. All electrons are taken to have one mean free path λ, which isn't calculated. Correlations that make electrons heavier are left out.", "These are the figures of the magnetic order that is given, and can change much with that order.", "The remaining notes are on the crystal's structure and ground state.", "r²SCAN can give a metal moments that are too large, or that the real one lacks, and can choose the wrong order."], "caution": "The crystal's structure or ground state is in some doubt; see the notes after the results.", "structure": {"cell": {"a": 4.968, "b": 5.086, "c": 4.986}, "sites": [["Ta", "1a", 0, 0, 0], ["Ta", "2h", 0.5, 0.2497, 0.263], ["V", "1a", 0, 0, 0.4976], ["V", "2f", 0.2503, 0.5, 0.7503], ["Pt", "1b", 0, 0.5, 0.2533], ["Pt", "1c", 0.5, 0, 0.7575]], "relaxed_in": "r²SCAN", "starting_structure": "a calculated one from the Open Quantum Materials Database"}, "values": {"plasma_frequency_eV": 2.59, "rms_fermi_velocity_1e5_m_per_s": 2.48, "resistivity_times_mean_free_path_1e-16_ohm_m2": 20.3, "lowest_plasma_frequency_eV": 2.22, "highest_plasma_frequency_eV": 2.81, "resistivity_times_mean_free_path_along_best_axis_1e-16_ohm_m2": 17.6, "resistivity_times_mean_free_path_along_worst_axis_1e-16_ohm_m2": 25.3, "spin_polarisation_of_current_percent": -9}, "ground_state": {"method": "r²SCAN", "program": "dft", "energy_above_hull_meV_per_atom": 20, "magnetic_order": "ferrimagnetic", "kind_of_order_is_decided_in_this_method": false}, "notes_on_the_results": {"notes": ["The plasma frequency is 2.81 eV along b, 2.71 along c and 2.22 along a, with a root mean square of 2.59.", "The resistivity times λ is 17.6 × 10⁻¹⁶ Ω m² along b, 19.4 along c and 25.3 along a, with a harmonic mean of 20.3.", "The mean plasma frequency is 1.75 eV for the majority spin and 1.91 eV for the minority spin, which add in squares. In these sums the two spins have 0.40 and 0.26 states per eV and atom, with root-mean-square velocities of 2.16 and 2.89 × 10⁵ m/s. With one relaxation time, the current's spin polarisation is 9%, in favour of the minority spin.", "The remaining notes are on the crystal's structure and ground state.", "The magnetic order is undecided, since most of the net moment is that of V spins, alone or in chains or layers, on which the other spins' couplings largely cancel, and no order was obtained that differs only in that these alternate."]}, "run_times": {"this_property": ["r²SCAN single point with band energies, 6 runs (8 atoms, 686 k-points, spin-polarised): from 46 s (bands at 172 k-points) to 85 s (bands at 320 k-points) on 16 vCPUs, summing to 6.6 min.", "BoltzTraP2, band interpolation and Boltzmann transport, 3 runs (8 atoms, 12 bands): from 4 s (172 irreducible k-points) to 8 s (1,190 irreducible k-points) on 4 vCPUs (AMD EPYC), summing to 16 s.", "Together these used 1.8 vCPU-hours."]}}